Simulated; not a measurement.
{"subject": "Diffusion of one Co adatom on Rh(111) with a quarter monolayer of I", "series": ["Adatoms on Rh(111) with a quarter monolayer of I, in which the adatom changes", "Co adatoms on Rh(111), with a quarter monolayer of an adsorbate, in which the adsorbate changes"], "substrate": "The cell has Rh₆₄I₄ and one adatom, in 10.69 × 10.69 Å at 60°, and is 23.9 Å high. It was cut from the fcc crystal (a = 3.780 Å in PBEsol), with close-packed rows along x, and its lowest 32 atoms are held. The added element's arrangement is a chosen model, p(2×2) and begun in the fcc hollows, and wasn't compared with others, such as mixed, clustered or misfitted ones. The clean slab was relaxed in each semilocal method, also from one random shake, which found nothing lower by over 0.02 eV. No other reconstruction was tried, whatever the real face does.", "method": {"PBEsol": "Plane-wave PAW in the DFT code, with a cutoff of 420 eV (the middle of a smooth one), 3 × 3 k-points centred on Γ, Gaussian smearing of 0.15 eV extrapolated to zero, and a dipole correction. Spin is collinear, with a free moment. Each site and saddle is converged to 0.03 eV/Å on DFT's own forces, and each saddle's DFT curvature along its path is negative or nearly zero, unless a doubt says otherwise. Forces had an SCF tolerance of 1e-6 eV an atom, which is looser than the default. Each energy had the default, and the program's search for lower electronic states. In a magnetic slab that search keeps the order of the slab's moments.", "r²SCAN+rVV10": "Converged in the same way at its own lattice constant (+0.2%), with a cutoff of 510 eV. PBEsol's points didn't give its barriers, so it had a search of its own, from those paths.", "RPBE": "Converged in the same way at its own lattice constant (+1.9%), with a cutoff of 420 eV. PBEsol's points didn't give its barriers, so it had a search of its own, from those paths.", "search": "The learned potential PET-OMat-S v1.0.0, corrected to this case's 307 PBEsol points, proposed the structures. From 9 unlike places it found 36 sites and traced 126 paths between sites. Exchange with the surface's atoms isn't covered. Every energy here is DFT's, but which sites a saddle joins, and the stability of each point in other directions, rest on that corrected potential.", "left_out": "The energies have no zero-point or thermal part, and no spin–orbit coupling. The cell is neutral, and the surface has no defects but those named."}, "known_errors": ["No measurement on a strained, capped, alloyed or partly covered metal was compared. Against 87 measured barriers on flat faces, mostly of metals, r²SCAN+rVV10's median error is 26% (0.08 eV), more often too high than too low, which misses our mark of 20%. Between cases that share an adatom or a substrate and differ by over 0.1 eV, it has the right order in 169 of 186 pairs, with a mean error of 47% of the mean difference. The measurements have errors too, and those of different laboratories sometimes differ severalfold. On the 67 that all three have, the median errors are 25% in r²SCAN+rVV10, 26% in PBEsol and 19% in RPBE.", "Against 26 measured adsorption energies of metal atoms, nearly all on metals, r²SCAN+rVV10's median error is 26% (0.53 eV; always guessing the measured median gives 15%), and it binds too strongly in 21. That misses our mark of 10%.", "A harder search from other starts, begun on another potential, was made for 24 random cases of this sort. It changed none of 31 barriers by over 0.03 eV, and 2 more had a value in only one of the searches. Rearranged structures are only met by chance, and it met one over 0.1 eV below the usual search's lowest in 1 of those cases. In one its lowest site was 1.6 eV (20%) higher.", "In 15 random cases on flat metals, two more layers with a finer k-mesh and more vacuum changed barriers by a mean of 0.01 eV (2% of their mean size) and at most 0.03 eV, and adsorption energies by a mean of 0.04 eV (1% or less of their mean size) and at most 0.14 eV. In 1 case the larger cell gave no barrier. In one more the two cells' lowest sites were unlike structures, 2.8 eV apart.", "In 11 random cases on flat metals, a wider cell changed barriers by a mean of 0.01 eV (3% of their mean size) and at most 0.07 eV, and adsorption energies by a mean of 0.04 eV (1% of their mean size) and at most 0.11 eV. In one more the two cells' lowest sites were unlike structures, 1.1 eV apart."], "meanings": "An adsorption energy is from the clean slab and the free atom, and is negative where the atom binds. A barrier for hopping is the highest saddle on the lowest route that was found from the adatom's lowest site to a copy of it, less that site's energy. A structure counts as rearranged, and not as a site, if an atom of the slab has left its place, or if the adatom lies over 2 Å below where it would touch the slab from above (by covalent radii). The capping I isn't counted in that height, so a site may lie between the caps or under them. At a site the I may have moved to the next hollow, but not off the slab.", "doubts": ["Some of these results are doubtful; see the notes after them."], "energies_eV": {"adsorption energy": {"PBEsol": -4.426, "r²SCAN+rVV10": -3.764, "RPBE": -3.06}, "adsorption energy in the rearranged structure": {"PBEsol": -4.408}}, "agreement_between_methods": ["The barrier for hopping spans 0.145 eV among these 3 methods, or 69% of their mean size.", "The adsorption energy spans 1.366 eV among these 3 methods, or 36% of their mean size.", "They agree on the sign of each energy that more than one of them gives."], "sites_and_saddles_in_PBEsol": {"lowest site": {"nearest_neighbours_A": "3 I at 2.53, 1 Rh at 2.54, 2 Rh at 2.55", "height_over_the_clean_slab's_outermost_atom_A": -0.11, "most_displaced_atom_of_the_slab": "I, by 1.69 Å, with its neighbours 1 Co at 2.53, 1 Rh at 2.65, 1 Rh at 2.70, 1 Rh at 2.83 Å", "adatom's_Bader_charge_e": 0.29, "adatom's_Hirshfeld_moment_muB": 1.3, "cell's_moment_muB": 1.12, "change_in_the_work_function_eV": 0.01, "atoms_around_the_adatom_A": "Co 0.00 0.00 0.00; I -2.51 -0.13 0.23; I 1.37 -2.11 0.23; I 1.14 2.24 0.23; Rh -0.02 -1.56 -2.01; Rh -1.34 0.80 -2.01; Rh 1.36 0.76 -2.01; Rh -2.67 -1.56 -2.00; Rh 2.69 -1.53 -2.00; Rh -0.02 3.09 -2.00; Rh 0.00 0.00 -4.18"}, "saddle of the hop": {"energy_over_the_lowest_site_eV": 0.307, "nearest_neighbours_A": "2 Rh at 2.35, 1 Rh at 2.38, 1 I at 2.50", "height_over_the_clean_slab's_outermost_atom_A": -0.39, "most_displaced_atom_of_the_slab": "I, by 1.07 Å, with its neighbours 1 Co at 2.50, 1 Rh at 2.66 Å", "adatom's_Bader_charge_e": 0.33, "adatom's_Hirshfeld_moment_muB": 1.79, "cell's_moment_muB": 2.67, "change_in_the_work_function_eV": 0.04, "adatom's_rough_share_of_the_motion_along_the_path": 0.0, "atoms_around_the_adatom_A": "Co 0.00 0.00 0.00; Rh -1.32 0.86 -1.74; Rh 0.08 -1.55 -1.77; Rh 1.43 0.84 -1.71; I -1.78 -1.55 0.83; Rh -2.60 -1.49 -1.70; Rh 2.72 -1.51 -1.72; Rh 0.04 3.12 -1.72; Rh 0.08 0.05 -3.91; I 1.41 3.91 0.39; I 4.10 -0.72 0.39"}, "other site 1": {"energy_over_the_lowest_site_eV": 0.074, "place": "an fcc hollow (above no atom of the second layer)", "nearest_neighbours_A": "1 Rh at 2.42, 1 Rh at 2.49, 1 Rh at 2.50, 2 I at 2.51", "height_over_the_clean_slab's_outermost_atom_A": -0.2, "most_displaced_atom_of_the_slab": "I, by 0.32 Å", "adatom's_Bader_charge_e": 0.31, "adatom's_Hirshfeld_moment_muB": 1.52, "cell's_moment_muB": 1.93, "change_in_the_work_function_eV": -0.09, "atoms_around_the_adatom_A": "Co 0.00 0.00 0.00; Rh -0.01 1.49 -1.90; Rh 1.30 -0.87 -1.93; Rh -1.33 -0.86 -1.93; I -2.48 0.13 0.35; I 2.48 0.13 0.34; Rh 2.67 1.51 -1.91; Rh -2.70 1.51 -1.91; Rh -0.02 -3.13 -1.90"}, "other site 2": {"energy_over_the_lowest_site_eV": 0.051, "nearest_neighbours_A": "1 Rh at 2.41, 1 Rh at 2.43, 1 I at 2.50, 1 I at 2.52, 1 Rh at 2.57", "height_over_the_clean_slab's_outermost_atom_A": -0.21, "most_displaced_atom_of_the_slab": "I, by 1.54 Å, with its neighbours 2 Rh at 2.63, 1 Rh at 2.64 Å", "adatom's_Bader_charge_e": 0.31, "adatom's_Hirshfeld_moment_muB": 1.5, "cell's_moment_muB": 1.8, "change_in_the_work_function_eV": -0.05, "atoms_around_the_adatom_A": "Co 0.00 0.00 0.00; Rh -0.18 1.48 -1.90; Rh 1.14 -0.90 -1.95; I -2.46 0.16 0.38; I 2.49 0.13 0.36; Rh -1.48 -0.90 -1.89; Rh 2.51 1.48 -1.90; Rh -0.20 -3.21 -1.88; Rh -2.86 1.47 -1.89; I 1.18 -3.99 0.24"}, "other site 3": {"energy_over_the_lowest_site_eV": 0.064, "nearest_neighbours_A": "1 Rh at 2.42, 1 Rh at 2.48, 2 I at 2.51, 1 Rh at 2.51", "height_over_the_clean_slab's_outermost_atom_A": -0.2, "most_displaced_atom_of_the_slab": "I, by 1.50 Å, with its neighbours 2 Rh at 2.63, 1 Rh at 2.67 Å", "adatom's_Bader_charge_e": 0.3, "adatom's_Hirshfeld_moment_muB": 1.51, "cell's_moment_muB": 1.81, "change_in_the_work_function_eV": -0.05, "atoms_around_the_adatom_A": "Co 0.00 0.00 0.00; Rh -0.03 1.49 -1.90; Rh 1.28 -0.85 -1.94; I 2.48 0.17 0.34; Rh -1.35 -0.87 -1.93; I -2.48 0.12 0.34; Rh 2.66 1.52 -1.92; Rh -2.72 1.50 -1.91; Rh -0.06 -3.17 -1.89; I 1.27 -3.95 0.23"}, "rearranged structure": {"energy_over_the_lowest_site_eV": 0.019, "nearest_neighbours_A": "1 Rh at 2.42, 1 Rh at 2.47, 2 I at 2.51, 1 Rh at 2.52", "height_over_the_clean_slab's_outermost_atom_A": -0.2, "most_displaced_atom_of_the_slab": "I, by 2.81 Å, with its neighbours 1 Co at 2.51, 1 Rh at 2.65, 1 Rh at 2.77, 1 Rh at 2.85 Å", "adatom's_Bader_charge_e": 0.3, "adatom's_Hirshfeld_moment_muB": 1.52, "cell's_moment_muB": 1.78, "change_in_the_work_function_eV": -0.08, "atoms_around_the_adatom_A": "Co 0.00 0.00 0.00; Rh 0.06 1.49 -1.90; Rh -1.26 -0.89 -1.93; I 2.48 0.10 0.34; I -2.49 0.11 0.34; Rh 1.36 -0.89 -1.92; Rh -2.63 1.48 -1.92; Rh 2.74 1.48 -1.91; Rh 0.06 -3.17 -1.94"}}, "in_the_other_searches": {"r²SCAN+rVV10": {"lowest site": {"place": "an fcc hollow (above no atom of the second layer)", "nearest_neighbours_A": "2 Rh at 2.48, 1 Rh at 2.60, 2 I at 2.66", "size_of_the_adatom's_moment_muB": 2.07}, "saddle of the easiest hop": {"nearest_neighbours_A": "1 Rh at 2.49, 1 Rh at 2.52, 1 Rh at 2.57, 1 I at 2.67, 1 I at 2.68", "size_of_the_adatom's_moment_muB": 2.09}}, "RPBE": {"lowest site": {"place": "0.3 Å from an fcc hollow (above no atom of the second layer)", "nearest_neighbours_A": "1 Rh at 2.45, 1 Rh at 2.54, 1 I at 2.57, 1 I at 2.60, 1 Rh at 2.66", "size_of_the_adatom's_moment_muB": 1.84}, "saddle of the easiest hop": {"place": "a bridge", "nearest_neighbours_A": "1 Rh at 2.36, 1 Rh at 2.39, 1 I at 2.62", "size_of_the_adatom's_moment_muB": 2.01}}}, "clean_surface": {"work_function_eV": {"PBEsol": 4.19, "r²SCAN+rVV10": 4.4, "RPBE": 4.24}, "largest_Hirshfeld_moment_of_an_atom_muB": {"PBEsol": 0.0, "r²SCAN+rVV10": 0.64, "RPBE": 0.0}}, "free_atom": {"moment_muB": {"PBEsol": 3.0, "r²SCAN+rVV10": 3.0, "RPBE": 3.0}}, "notes_on_the_results": {"doubts": ["The search in r²SCAN+rVV10 and RPBE ended with a site or path that DFT hadn't converged and that might change a barrier.", "The search in r²SCAN+rVV10 and RPBE stopped at its limit of paths or time, with rival routes untraced, so a barrier may be too high, and the direction that is called the easiest is only the easiest that was found.", "RPBE converged on a lower minimum than the one given, which the search's last paths don't include, so it may have missed a lower site.", "The search met a structure in which the atom has gone beneath the surface, or displaced or reacted with its atoms, and which is 0.05 eV lower in RPBE. So any barriers are those of a metastable adatom, and the barrier to that structure, which wasn't calculated, may be lower.", "In PBEsol and RPBE a path between sites that is lower than the hop leads down into a rearranged structure, on the corrected potential. It wasn't counted as a hop, so the atom may well sink or react before it hops, and no rates are given.", "The separate search in r²SCAN+rVV10 and RPBE gave a lower barrier for hopping in the easiest direction. Its saddle isn't quite PBEsol's, so the difference may be a missed path's, and not the functional's.", "The clean slab is magnetic in r²SCAN+rVV10 (up to 0.64 μB on an atom), but not in PBEsol and RPBE. That magnetism may be an error of the functional, which its values then carry."]}, "run_times": ["r²SCAN+rVV10 relaxation of a bulk metal in the DFT code (1 atoms): 9 s on 8 vCPUs (AMD EPYC).", "r²SCAN+rVV10 relaxation of a clean slab (68 atoms): 1,479 s on 16 vCPUs (AMD EPYC).", "PBEsol relaxation of a bulk metal in the DFT code (1 atoms): 8 s on 8 vCPUs (AMD EPYC).", "PBEsol relaxation of a clean slab, 2 runs (68 atoms): 78 to 452 s each on 16 vCPUs (AMD EPYC).", "search for sites and paths on the learned potential PET-OMat-S v1.0.0 (69 atoms): 748 s on 8 vCPUs (AMD EPYC).", "PBEsol single points that steer the search in the DFT code, 99 runs (69 atoms): 51 to 628 s each on 16 vCPUs (AMD EPYC, AMD EPYC 9755, Intel Xeon, Intel Xeon 6975P-C, Intel Xeon Platinum 8488C).", "search for sites and paths on the learned potential PET-OMat-S v1.0.0, corrected to the DFT points so far, 35 runs (69 atoms): 874 to 20,708 s each on 16 vCPUs (AMD EPYC, Intel Xeon).", "PBEsol points that settle a minimum, and its search for lower states, in the DFT code, 10 runs (69 atoms): 206 to 487 s each on 16 vCPUs (AMD EPYC, AMD EPYC 9755, Intel Xeon, Intel Xeon 6975P-C).", "PBEsol points that settle a saddle, and its search for lower states, in the DFT code, 28 runs (69 atoms): 253 to 1,050 s each on 16 vCPUs (AMD EPYC, AMD EPYC 9755, Intel Xeon, Intel Xeon 6975P-C).", "PBEsol single point of a clean slab, with the search for lower states, in the DFT code (68 atoms): 427 s on 16 vCPUs (Intel Xeon).", "PBEsol states of a free atom in the DFT code (1 atoms): 26 s on 8 vCPUs (AMD EPYC).", "PBEsol single points for the adatom's vibrations in the DFT code, 2 runs (69 atoms): 29 s each on one H100.", "r²SCAN+rVV10 single point of a clean slab, with the search for lower states, in the DFT code (68 atoms): 31 s on one H100.", "r²SCAN+rVV10 states of a free atom in the DFT code (1 atoms): 152 s on 8 vCPUs (AMD EPYC).", "r²SCAN+rVV10 points that settle a minimum, and its search for lower states, in the DFT code, 10 runs (69 atoms): 44 to 137 s each on one H100.", "r²SCAN+rVV10 points that settle a saddle, and its search for lower states, in the DFT code, 18 runs (69 atoms): 57 to 284 s each on one H100.", "r²SCAN+rVV10 single points that steer the search in the DFT code, 55 runs (69 atoms): 27 to 91 s each on one H100.", "RPBE relaxation of a bulk metal in the DFT code (1 atoms): 8 s on 8 vCPUs (AMD EPYC).", "RPBE relaxation of a clean slab, 2 runs (68 atoms): 100 to 345 s each on 16 vCPUs (AMD EPYC, AMD EPYC 9755).", "RPBE single point of a clean slab, with the search for lower states, in the DFT code (68 atoms): 593 s on 16 vCPUs (Intel Xeon 6975P-C).", "RPBE states of a free atom in the DFT code (1 atoms): 30 s on 8 vCPUs (AMD EPYC).", "RPBE points that settle a minimum, and its search for lower states, in the DFT code, 21 runs (69 atoms): 28 to 75 s each on one H100.", "RPBE points that settle a saddle, and its search for lower states, in the DFT code, 23 runs (69 atoms): 37 to 100 s each on one H100.", "RPBE single points that steer the search in the DFT code, 80 runs (69 atoms): 11 to 28 s each on one H100."]}